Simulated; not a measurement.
{"formula": "In3GaP4", "space_group": "P-43m", "property": "effective masses", "method": {"name": "r²SCAN without spin–orbit coupling or phonons, as the bare bands' conductivity masses, averaged over each edge's carriers at 300 K", "program": "The DFT code and BoltzTraP2 26.3.1", "known_error": "In our tests against HSE06 with spin–orbit coupling, r²SCAN's mean masses were 8% off for the electrons of 12 semiconductors and 13% off for the holes of nine, which were mostly too light."}, "notes": ["The distance to the next band is the least at one k-point, among the states within 0.1 eV of the edge.", "Spin–orbit coupling on its heavy atoms can change the masses markedly.", "Spin–orbit coupling splits a degenerate valence top, and in our tests on nine cubic crystals made the holes' density-of-states mass 1.8 times lighter.", "The remaining notes are on the crystal's structure and ground state.", "The gap in r²SCAN is typically 20 to 30% too narrow, by our tests."], "values": {"electron_mass_mₑ": 0.098, "electron_density_of_states_mass_mₑ": 0.093, "effective_density_of_conduction_states_at_300_K_per_cm3": 7.1e+17, "conduction_bottom_at": "Γ", "distance_to_the_next_conduction_band_eV": 0.75, "hole_mass_mₑ": 0.51, "hole_density_of_states_mass_mₑ": 1.7, "effective_density_of_valence_states_at_300_K_per_cm3": 5.5e+19, "valence_top_at": "Γ", "distance_to_the_next_valence_band_eV": 0.0}, "structure": {"cell": {"a": 5.793}, "sites": [["In", "3c", 0, 0.5, 0.5], ["Ga", "1a", 0, 0, 0], ["P", "4e", 0.2388, 0.2388, 0.2388]], "relaxed_in": "r²SCAN", "starting_structure": "a calculated one from the Alexandria database"}, "ground_state": {"method": "r²SCAN", "program": "dft", "energy_above_hull_meV_per_atom": 19, "magnetic_order": "none"}, "notes_on_the_results": {"notes": ["Three bands meet at the valence top."]}, "run_times": {"this_property": ["r²SCAN single point with band energies, 3 runs (8 atoms, 54 k-points): from 6 s (bands at 19 k-points) to 23 s (bands at 145 k-points) on 4 vCPUs (AMD EPYC), summing to 44 s.", "r²SCAN single point with band energies, 3 runs (8 atoms, 54 k-points): from 10 s (bands at 320 k-points) to 14 s (bands at 246 k-points) on 16 vCPUs, summing to 37 s.", "BoltzTraP2, band interpolation and Boltzmann transport (8 atoms, 4 bands, 462 irreducible k-points): 10 s on 4 vCPUs (AMD EPYC).", "Together these used 13 vCPU-minutes."]}}